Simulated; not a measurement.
{"material": "amorphous Sn₃₉Al₃₁Ga₃₀ oxide", "nominal_atomic_percent": {"Al": 11.5, "Ga": 11.13, "O": 62.89, "Sn": 14.47}, "how_its_cells_were_made": "The learned potential PET-MAD-S 1.6 cooled 6 melts of about 98 atoms (starting temperature 3300 to 3800 K) at 72 to 83 K/ps, with its pressure corrected to DFT's, to 45% of their starting temperature, and then to 300 K in a few ps. VASP, in r²SCAN+rVV10 without spin, then relaxed each glass's atoms and volume at 0 K. Springs kept the hot anions from pairing. So fast a quench leaves more disorder than a real glass has, and the composition may really crystallise or unmix.", "cell": "Number 4 of 6. One cell's values scatter about the glass's.", "atoms_in_the_cell": {"Al": 12, "Ga": 10, "O": 61, "Sn": 14}, "structure": {"method": "A learned potential's quench, last relaxed in r²SCAN+rVV10 by our DFT code.", "cubic_cell_side_angstrom": 10.59, "positions_angstrom": {"Al": [[9.97, 8.62, 8.55], [5.95, 0.99, 0.38], [4.32, 10.38, 9.21], [0.74, 8.84, 0.91], [5.98, 5.82, 6.07], [3.59, 2.29, 7.82], [9.96, 0.61, 6.65], [9.58, 7.0, 2.9], [7.17, 10.33, 7.95], [1.94, 1.55, 4.11], [4.7, 0.98, 5.33], [2.88, 0.76, 1.2]], "Ga": [[3.74, 3.83, 5.29], [8.41, 4.33, 1.72], [10.19, 10.16, 4.07], [5.75, 3.98, 9.43], [5.25, 7.33, 8.89], [2.26, 7.37, 8.56], [2.41, 9.02, 3.16], [6.51, 6.61, 2.78], [3.85, 6.22, 3.77], [2.82, 3.77, 10.38]], "O": [[2.59, 3.14, 6.67], [0.4, 6.85, 4.18], [5.97, 0.46, 9.08], [9.69, 5.16, 2.76], [3.28, 7.96, 4.35], [9.95, 7.63, 7.02], [6.64, 9.07, 6.74], [1.71, 5.31, 0.07], [8.95, 7.16, 9.49], [6.72, 4.76, 2.29], [2.35, 5.79, 2.61], [4.77, 6.98, 2.2], [9.28, 9.82, 5.62], [0.63, 0.74, 5.06], [8.5, 2.52, 1.94], [4.34, 0.16, 0.38], [0.54, 9.19, 2.87], [5.03, 1.72, 6.93], [0.2, 4.72, 5.74], [4.86, 6.82, 7.05], [5.73, 6.6, 4.52], [7.34, 10.56, 0.77], [0.14, 10.17, 8.0], [6.06, 2.78, 0.18], [6.38, 0.96, 4.96], [8.35, 7.5, 4.13], [8.02, 3.04, 4.91], [5.81, 1.65, 2.35], [7.21, 3.6, 8.2], [3.73, 10.21, 5.51], [3.2, 2.5, 1.14], [8.8, 4.83, 0.04], [1.19, 2.94, 3.4], [1.56, 3.01, 9.25], [1.47, 0.06, 0.33], [7.91, 7.33, 1.75], [1.75, 5.76, 7.76], [10.57, 7.2, 1.37], [2.12, 8.1, 6.84], [10.07, 4.99, 8.48], [9.88, 1.73, 10.15], [0.81, 7.98, 9.59], [2.97, 0.83, 8.61], [2.68, 5.43, 5.13], [7.58, 6.21, 6.76], [8.13, 1.03, 7.16], [6.28, 5.75, 9.3], [4.16, 8.94, 8.26], [4.4, 4.35, 3.57], [8.87, 0.31, 3.03], [2.47, 8.4, 1.37], [2.58, 0.3, 2.9], [3.58, 2.08, 4.58], [4.27, 4.79, 0.57], [5.47, 4.15, 6.09], [4.08, 3.53, 8.92], [6.01, 8.39, 10.13], [8.37, 9.41, 8.83], [9.68, 9.48, 0.54], [3.61, 6.91, 9.66], [0.09, 2.04, 7.42]], "Sn": [[0.87, 3.88, 7.48], [9.15, 0.79, 1.04], [0.96, 6.62, 6.08], [6.91, 2.55, 6.49], [3.23, 6.53, 0.99], [8.23, 8.08, 5.98], [10.46, 5.97, 10.37], [4.04, 8.49, 6.24], [5.02, 3.49, 1.92], [0.92, 4.83, 3.72], [7.48, 1.74, 3.52], [8.14, 5.41, 8.59], [7.85, 8.57, 0.13], [0.89, 1.07, 9.17]]}}, "density": {"method": "The volume that VASP's r²SCAN+rVV10 gave after the learned potential's quench.", "known_error": "It was 4% from the measured density (root mean square) in 45 oxide glasses and dense films.", "g_per_cm3": 5.12}, "thermal_conductivity": {"method": "Calculated by the harmonic theory of Allen and Feldman, in r²SCAN+rVV10 without spin, by our plane-wave PAW DFT code. That relaxed the cell's atoms again at its volume, to 0.003 eV/Å, and found its force constants by perturbation theory, at 500 eV and Γ. They were interpolated to 4×4×4 wavevectors, with the long-ranged forces of the Born charges. A mode's diffusivity sums its couplings to the others by the heat flux, and we gave that sum's delta function a Gaussian's standard deviation of 1.3 meV, which is four spacings of the lower half of the modes. The modes have Bose–Einstein statistics, and the structure is frozen at every temperature. Anharmonicity, the long free paths of sound waves, any electrons' heat and a film's interfaces are left out.", "known_error": "It usually reads low, and it failed its check on films. For about 55 bulk oxide glasses at room temperature, it gave a median 0.8 of the measured value, and 0.65 to 1.1 for eight in ten. About a quarter of those were measured as diffusivities, which we multiplied by our own heat capacities. For 19 oxide and nitride films the median was 0.8 too, but that range was 0.5 to 1.6, and it predicted the changes between one laboratory's films no better than assuming none. In–Zn and In–Ga–Zn oxides read 0.45 to 0.75, and no oxide of Hf or Zr could be checked. Other temperatures are nearly unchecked, and the cold values can be much lower still, as Si₃N₄'s was at 100 K.", "at_300_k_w_per_m_k": 0.8, "along_x_y_and_z_at_300_k_w_per_m_k": [0.826, 0.749, 0.824], "by_temperature_w_per_m_k": {"100 K": 0.4, "150 K": 0.554, "200 K": 0.663, "250 K": 0.742, "300 K": 0.8, "400 K": 0.872, "500 K": 0.914, "600 K": 0.939}}, "dielectric_response": {"method": "Perturbation theory in r²SCAN+rVV10 by our DFT code, on a shifted 2×2×2 mesh, with the ions' part from the harmonic modes at Γ. One soft mode can dominate that part in a cell.", "known_error": "These weren't themselves checked against measurements. In 356 oxide cells both constants were a median 2% above those of a method in VASP, whose static constant erred by about 25% against measured oxides. That one was 1.6 to 1.8 times too high for five of nine films with much La or Zr, and only 0.4 to 0.6 of the four highest measured constants, those of Nb₂O₅, SrTa₂O₆, LaLuO₃ and a bismuth borate.", "electronic_dielectric_constant": 3.5, "static_dielectric_constant": 10.7, "mean_born_charges_e": {"Al": 2.89, "Ga": 2.96, "O": -1.95, "Sn": 3.93}}, "run_times": ["r²SCAN+rVV10 relaxation, perturbation theory with a field and Allen–Feldman sums in our DFT code (97 atoms): 430 s on 16 vCPUs (AMD EPYC)."]}